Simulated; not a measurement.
{"formula": "Bi2Se3", "space_group": "R-3m", "property": "orbital make-up of the electronic states", "method": {"name": "r²SCAN+rVV10, with Löwdin's projections of the states", "program": "our DFT code", "known_error": "In our tests on 61 crystals, our DFT code and VASP agreed within 0.05 eV on a centre and 1 point on a share nine times in ten, but another choice of orbitals often changes a share by 10 to 60% of itself, and typically moves a centre by 0.1 eV, or by 0.3 for an early metal's d and 0.7 for a metal's p."}, "notes": ["Our DFT code projects the states on free atoms' orbitals, made orthogonal by Löwdin's method, and our own script averages over energy, so counts and shares are approximate.", "A shell's centre is the mean energy of the middle 80% of its filled states, over all its element's atoms, and its marks are the means around their 10% and 90% points. Its count includes its share of the bonds, so a formally empty shell has one too.", "Energies are from the valence-band top, and states are counted down to −17 eV. A shell may have gaps between its marks, so its centre is a mean and needn't be a level. Weight in a distant band can pull a mark far out, and the centre too.", "The shares of the highest filled and the lowest empty state are means over any states that are degenerate with them. Those within 0.3 eV can differ, since a flatter band nearby can outweigh that state.", "The rest of the states lies in shells that aren't named, such as most elements' outer s, or in no orbital, as between the atoms.", "These states are calculated without spin–orbit coupling, which would split Bi 6p and Se 4p, and could mix or swap the make-up of the band edges.", "The remaining notes are on the crystal's structure and ground state.", "Without spin–orbit coupling, the gap in r²SCAN+rVV10 of a compound of Pb, Bi or Po can be far wider than the real one, as it is in PbTe and Bi₂Te₃.", "With spin–orbit coupling a gap in r²SCAN+rVV10 is usually too narrow, so it needn't be nearer the real one than the gap without."], "structure": {"cell": {"a": 4.144, "c": 29.347}, "sites": [["Bi", "6c", 0, 0, 0.3992], ["Se", "3a", 0, 0, 0], ["Se", "6c", 0, 0, 0.2145]], "relaxed_in": "r²SCAN+rVV10", "starting_structure": "a measured one from the Crystallography Open Database"}, "values": {"filled_shells": {"Bi 6s": {"electrons_per_atom": 2.0, "centre_eV": -10.48, "lower_mark_eV": -13.7, "upper_mark_eV": -3.9}, "Bi 6p": {"electrons_per_atom": 2.3, "centre_eV": null, "lower_mark_eV": null, "upper_mark_eV": -2.0}, "Se 4p": {"electrons_per_atom": 4.5, "centre_eV": -2.42, "lower_mark_eV": -5.1, "upper_mark_eV": -0.8}}, "shares_within_0.3_eV_of_the_valence_band_top_percent": {"Se 4p": 80, "Bi 6s": 10, "Bi 6p": 6, "the rest": 3}, "shares_within_0.3_eV_of_the_conduction_band_bottom_percent": {"Bi 6p": 66, "Se 4p": 13, "Bi 6s": 2, "the rest": 19}, "shares_of_the_highest_filled_state_percent": {"Se 4p": 84, "Bi 6s": 13, "the rest": 3}, "shares_of_the_lowest_empty_state_percent": {"Bi 6p": 75, "Se 4p": 1, "Bi 6s": 1, "the rest": 23}}, "ground_state": {"method": "r²SCAN+rVV10", "program": "our DFT code", "energy_above_hull_meV_per_atom": 0, "magnetic_order": "none"}, "notes_on_the_results": {"notes": ["Part of Bi 6p lies far down, among the s bands, which pull its lower mark down to −11.0 eV, and can pull its centre too, which comes out at −4.00 eV, so neither is given as a value."]}, "run_times": {"this_property": ["Our DFT code, r²SCAN+rVV10 single point with density of states (5 atoms, 8×8×8 k-mesh, 16×16×16 k-mesh for the density of states): 21 s on 16 vCPUs (AMD EPYC)."]}}